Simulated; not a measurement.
{"formula": "LaMg2VN4", "space_group": "Pmn2_1", "property": "second-order optical susceptibility", "method": {"name": "r²SCAN perturbation theory to third order, for the electrons at low frequency with the ions held", "program": "The DFT code, with our own scripts for the figures over directions", "known_error": "In our tests on 17 crystals with gaps over 1.5 eV in r²SCAN, a main entry was typically 15% from the one measured with infrared light and at worst 3 times it, in NaNO₂, and small entries were far rougher."}, "notes": ["The response has local fields but no excitons, and keeps r²SCAN's own gap, which is about 2.7 eV on its k-mesh, though a mesh can miss the band edges.", "d is half of χ⁽²⁾, in Voigt's notation with x, y and z along a, b and c. Symmetry, and Kleinman's at low frequency, gives the entries that aren't listed, and all change sign in the inverted crystal.", "A powder's d is Kurtz and Perry's root mean square over orientations, which ignores phase matching. The largest d is a size, without its sign.", "The remaining notes are on the crystal's structure and ground state.", "The gap in r²SCAN is typically 20 to 30% too narrow, by our tests."], "structure": {"cell": {"a": 7.1, "b": 5.826, "c": 5.427}, "sites": [["La", "2a", 0, 0.1499, 0], ["Mg", "4b", 0.2454, 0.3397, 0.485], ["V", "2a", 0, 0.8051, 0.4786], ["N", "2a", 0, 0.1201, 0.5212], ["N", "2a", 0, 0.7665, 0.1488], ["N", "4b", 0.2074, 0.6729, 0.6067]], "relaxed_in": "r²SCAN", "starting_structure": "a calculated one from the Alexandria database"}, "values": {"powder_d_pm_per_V": 9.85, "largest_d_with_pump_and_harmonic_polarised_alike_pm_per_V": 14.2, "light_polarised_for_that_d": "along c", "d_pm_per_V": {"d33": -14.2, "d31": 13.2, "d32": 5.19}, "refractive_indices_for_light_polarised": {"along a": 2.526, "along b": 2.341, "along c": 2.428}, "miller_ratio_pm_per_V": 0.083}, "ground_state": {"method": "r²SCAN", "program": "dft", "energy_above_hull_meV_per_atom": 0, "magnetic_order": "none"}, "notes_on_the_results": {"notes": ["Miller's ratio is the powder's d over the cube of the mean linear susceptibility. The run bounds its own numerical error at 0.01 pm/V in an entry of d."]}, "run_times": {"this_property": ["r²SCAN DFPT Raman tensors and χ⁽²⁾ with their ground state (16 atoms, 80 k-points, further k-points of its own for the field's response): 1.8 min on 16 vCPUs (Intel Xeon)."]}}